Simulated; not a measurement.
{"formula": "BaTe", "space_group": "P6_3/mmc", "property": "point defect", "of": {"defect": "Sm on Ba's site"}, "method": {"name": "HSE06 supercell at one k-point, with the atoms held where r²SCAN+rVV10 left them after a search in PBEsol, and corrected for its size, with the 4f electrons of Sm held in the core, as many as Sm³⁺ has", "program": "VASP 6.6.1, with our DFT code for the band gap and the permittivities, and pydefect 0.10.1 for the correction", "known_error": "This sort of defect wasn't checked systematically, but donors' levels deeper than 0.1 eV were 0.3 eV from measured ones on average, and anion vacancies' 0.5 eV; any level at which the 4f shell of Sm gains or loses an electron is missing, and so is any charge that needs one."}, "notes": ["Charges from +1 to −1 were calculated, in a supercell of 48 atoms whose images lie 9.6 Å apart. There, at one mean-value k-point, away from Γ, VASP relaxed eleven defect structures with PBEsol, and then, with r²SCAN+rVV10, the best at each charge that the defect held. A relaxation stops, often at its first step in the second functional, once it is predicted to gain under 4 meV more in the first or 8 meV in the second, and that gain is counted. One that runs out of steps may have up to 50 meV left. The size correction (after Kumagai and Oba) uses a static permittivity of 9.3 to 13.2 by axis.", "The 4f electrons of Sm are held in the core, so any band edge, level or trapping that they would bring is left out.", "Only the nearest neighbours are listed, so longer bonds may be left out.", "The remaining notes are on the crystal's structure and ground state.", "The gap in r²SCAN+rVV10 is typically 20 to 30% too narrow, by our tests."], "values": {"host_band_gap_eV": 2.01, "stable_charges": [1, 0], "further_charges_may_be_stable": true, "transition_levels": [{"charges": "+1/0", "above_valence_band_eV": 1.83, "below_conduction_band_eV": 0.18}]}, "structure": {"cell": {"a": 4.803, "c": 8.586}, "sites": [["Ba", "2c", "1/3", "2/3", 0.25], ["Te", "2a", 0, 0, 0]], "relaxed_in": "r²SCAN+rVV10", "starting_structure": "a calculated one from the Alexandria database"}, "ground_state": {"method": "r²SCAN+rVV10", "program": "our DFT code", "energy_above_hull_meV_per_atom": 79, "magnetic_order": "none"}, "notes_on_the_results": {"notes": ["VASP then ran HSE06 on four of the defect's structures and on the perfect cell, with the atoms held. Those are the states that were stable in r²SCAN or might become so, and the hybrid hasn't tested any other charge. The valence-band top is the perfect cell's highest level, moved by r²SCAN's step from its k-point to the true top, and the gap of 2.0 eV is HSE06's by our DFT code. These values leave out spin–orbit coupling, which narrows the ground state's gap by 0.09 eV.", "As the Fermi level rises through the gap, the defect's charge goes from +1 to 0. (+1/0) lies 1.83 eV above the valence-band top and 0.18 eV below the conduction-band bottom. No negative state was found to be stable in the gap (but no starting structure put a second electron into the first one's distortion).", "Counting from the valence-band top, the study from r²SCAN+rVV10's energies, in the same gap, has (+1/0) at 1.73 eV. That study's energy at a charge of 0 isn't plain r²SCAN's, whose self-interaction tends to spread a carrier. The trapped electron's energy is taken from its orbital, as calculated in the same structure without that carrier. Not all of that study's levels are settled.", "At a charge of +1, it has 6 Te at 3.27 Å, where Ba had 6 Te at 3.51 Å. At a charge of 0, with one unpaired electron and 45% of the atoms' spin on one Sm, it has 6 Te at 3.28 Å, where Ba had 6 Te at 3.51 Å.", "The remaining notes are on the crystal's structure and ground state.", "The crystal lies 79 meV per atom above another structure of this formula, a measured one (COD 9008602) in space group Fm-3m."]}, "run_times": {"this_property": ["Our DFT code, r²SCAN single point, 2 runs (4 atoms): 4 s (75 k-points) and 5 s (320 k-points) on 4 vCPUs (AMD EPYC).", "Our DFT code, r²SCAN single point with band energies, 3 runs (4 atoms): from 5 s (75 k-points, bands at 19 k-points) to 7 s (144 k-points, bands at 4 k-points) on 4 vCPUs, summing to 19 s.", "Our DFT code, HSE06 single point with band energies (4 atoms, 75 k-points, bands at 1 k-point): 20 s on 16 vCPUs (Intel Xeon).", "Our DFT code, r²SCAN DFPT Γ-point phonons, permittivity and Born charges with their ground state (4 atoms, 144 k-points, 405-point k-mesh for the density and further k-points of its own for the field's response): 99 s on 4 vCPUs (Intel Xeon).", "pydefect, finite-size charge corrections, 19 runs: 2 to 5 s each on 4 vCPUs, summing to 64 s.", "Its runs, timed or not, include those on the perfect crystal, and the semilocal search for the defect's structures."]}}